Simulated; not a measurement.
{"formula": "BaEr2S4", "space_group": "Pnma", "property": "effective masses", "method": {"name": "r²SCAN without spin–orbit coupling or phonons, as the bare bands' conductivity masses, averaged over each edge's carriers at 300 K", "program": "Our DFT code and BoltzTraP2 26.3.1", "known_error": "We have no test with 4f electrons in the core, and in our tests against HSE06 with spin–orbit coupling, r²SCAN's mean masses were 8% off for the electrons of 12 semiconductors and 13% off for the holes of nine, which were mostly too light."}, "notes": ["A carrier's mass is the harmonic mean over directions.", "The distance to the next band is the least at one k-point, among the states within 0.1 eV of the edge.", "Real 4f levels, which are left out, can lie within the gap, and then take the place of a band edge.", "The remaining notes are on the crystal's structure and ground state.", "Er is calculated as trivalent, with its 4f electrons held in the core, so their moment and levels are left out. Its PAW file is pslibrary's, regenerated with an added f projector that was set by agreement with VASP.", "The gap in r²SCAN is usually too narrow, but the 4f levels that are left out, above all Pr's and Tb's, can really lie inside a wide gap, and make the real one narrower still."], "values": {"electron_mass_mₑ": 0.5, "electron_masses_by_direction_mₑ": {"along b": 0.29, "along c": 0.63, "along a": 1.0}, "electron_density_of_states_mass_mₑ": 0.56, "effective_density_of_conduction_states_at_300_K_per_cm3": 1e+19, "conduction_bottom_at": "Γ", "distance_to_the_next_conduction_band_eV": 0.31, "hole_mass_mₑ": 0.99, "hole_masses_by_direction_mₑ": {"along a": 0.49, "along c": 1.8, "along b": 2.4}, "hole_density_of_states_mass_mₑ": 1.4, "effective_density_of_valence_states_at_300_K_per_cm3": 4.2e+19, "valence_top_at": "Γ", "distance_to_the_next_valence_band_eV": 0.0}, "structure": {"cell": {"a": 12.227, "b": 4.001, "c": 14.422}, "sites": [["Ba", "4c", 0.2416, 0.25, 0.1624], ["Er", "4c", 0.0656, 0.25, 0.3913], ["Er", "4c", 0.0792, 0.25, 0.8988], ["S", "4c", 0.0816, 0.25, 0.5763], ["S", "4c", 0.2934, 0.25, 0.8396], ["S", "4c", 0.3774, 0.25, 0.5235], ["S", "4c", 0.4765, 0.25, 0.2832]], "relaxed_in": "r²SCAN", "starting_structure": "a measured one from the Crystallography Open Database"}, "ground_state": {"method": "r²SCAN", "program": "our DFT code", "energy_above_hull_meV_per_atom": 0, "magnetic_order_without_4f_moments": "none"}, "run_times": {"this_property": ["Our DFT code, r²SCAN single point with band energies, 6 runs (28 atoms, 12 k-points): from 15 s (bands at 24 k-points) to 1.8 min (bands at 320 k-points) on 16 vCPUs (AMD EPYC), summing to 7.1 min.", "Our DFT code, r²SCAN single point with band energies (28 atoms, 12 k-points, bands at 1 k-point): 38 s on 4 vCPUs (AMD EPYC).", "BoltzTraP2, band interpolation and Boltzmann transport (28 atoms, 9 bands, 492 irreducible k-points): 12 s on 4 vCPUs (AMD EPYC).", "Together these used 1.9 vCPU-hours."]}}